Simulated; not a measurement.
{"formula": "Cu2HgGe0.133Sn0.867S4", "space_group": "I-42m", "property": "random alloy", "of": {"alloy": "Cu2HgGe1-xSnxS4", "x": 0.867}, "method": {"name": "r²SCAN on a special quasirandom cell of 120 atoms, at 0 K and without the entropy of mixing; the gap is HSE06's without spin–orbit coupling, self-consistent on one k-point, plus what a dense mesh adds in the end members, and with degenerate band edges averaged", "program": "The DFT code, and icet 4.0 for the arrangement", "known_error": "In our tests on 80 compounds of Cu or Ag, HSE06 missed the measured gap by 0.35 eV on average, and was usually too narrow."}, "notes": ["In our tests two codes' mixing energies differed by up to 1.3 meV per atom, which here would be 0.09 eV in the interaction parameter.", "The cell holds only 2 Ge atoms, so it is a rough stand-in for a random alloy, above all for the bowing.", "The distances are means over each shared site's 4 nearest atoms."], "caution": "Some of these results are doubtful; see the notes after them.", "structure": {"cell": {"a": 5.575, "c": 10.878}, "sites": [["Cu", "4d", 0, 0.5, 0.25], ["Hg", "2a", 0, 0, 0], [{"Ge": 0.133, "Sn": 0.867}, "2b", 0, 0, 0.5], ["S", "8i", 0.238, 0.238, 0.3597]], "relaxed_in": "r²SCAN", "starting_structure": "one between the relaxed Cu2HgGeS4 and Cu2HgSnS4, both begun in the structure of Cu2HgGeS4, which is a measured one from the Crystallography Open Database"}, "values": {"band_gap_eV": 0.74, "band_gap_with_spin_orbit_eV": null, "gap_type": "direct", "valence_top_at": "Γ", "conduction_bottom_at": "Γ", "bowing_at_this_x_eV": 0.03, "end_members_gaps_in_this_structure_eV": {"Cu2HgGeS4": 1.09, "Cu2HgSnS4": 0.69}, "mixing_energy_meV_per_atom": 1.3, "interaction_parameter_eV_per_shared_site": 0.09, "formation_energy_eV_per_atom": -0.383, "density_g_per_cm3": 5.58, "volume_Å3_per_atom": 21.13, "volume_above_vegards_law_percent": 0.0, "mean_nearest_neighbour_distances_Å": {"Ge–S": 2.27, "Sn–S": 2.44}}, "ground_state": {"method": "r²SCAN", "program": "dft", "energy_above_hull_meV_per_atom": 8}, "notes_on_the_results": {"notes": ["The gap with spin–orbit coupling has no value, since the coupling may have inverted r²SCAN's bands, whose gap is 0.00 eV without it. Taken as it stands, the coupling's change of 0.02 eV would give 0.76 eV.", "Among measured and predicted phases the hull is of Cu3SnS4 (I-42m), HgS (P3_221), Cu3GeS4 (I-42m), SnS2 (P-3m1) and Hg, and lies 7 meV per atom below the end members in this structure, from which the mixing energy is taken.", "The structure is the supercell's average, in Cu2HgGeS4's symmetry, and the atoms lie up to 0.16 Å from its sites. A learned potential took the relaxation's first steps, and DFT finished it.", "The formation energy is relative to fcc Cu, solid Hg, grey Sn, diamond Ge and orthorhombic S₈."]}, "run_times": {"this_property": ["r²SCAN single point, 6 runs (8 atoms): from 6 s (75 k-points, spin-polarised, light settings) to 15 s (245 k-points) on 4 vCPUs, summing to 62 s.", "r²SCAN relaxation (8 atoms, 147 k-points, 4 steps): 7 s on 4 vCPUs (AMD EPYC 9R45).", "r²SCAN single point with band energies, 3 runs (8 atoms, 147 k-points): from 5 s (bands at 3 k-points) to 17 s (bands at 90 k-points) on 4 vCPUs (AMD EPYC), summing to 31 s.", "r²SCAN+SOC single point with band energies (8 atoms, 75 k-points, bands at 8 k-points): 19 s on 4 vCPUs (AMD EPYC).", "r²SCAN+SOC single point with band energies (8 atoms, 75 k-points, with a search for the band edges over many further k-points): 12 s on 16 vCPUs (AMD EPYC).", "The learned potential PET-MAD, first guess at the structure, which DFT may not use (8 atoms): 13 s on 4 vCPUs (AMD EPYC).", "r²SCAN single point, 7 runs (8 atoms): from 9 s (200 k-points, light settings) to 18 s (120 k-points) on 4 vCPUs (AMD EPYC), summing to 97 s.", "r²SCAN relaxation (8 atoms, 245 k-points, 4 steps): 17 s on 4 vCPUs (AMD EPYC).", "r²SCAN relaxation (120 atoms, 2×2×2 k-mesh, 4 steps): 3.6 min on 16 vCPUs (AMD EPYC).", "r²SCAN single point with band energies, 5 runs (8 atoms): from 7 s (15 k-points, bands at 3 k-points) to 16 s (245 k-points, bands at 115 k-points) on 4 vCPUs (AMD EPYC), summing to 53 s.", "r²SCAN single point with band energies, 2 runs: 18 s (8 atoms, 245 k-points, bands at 394 k-points) and 38 s (120 atoms, 1 k-point, bands at 1 k-point) on 16 vCPUs (AMD EPYC).", "The learned potential PET-MAD, relaxations of the shaken end members, with the choice of their supercell (120 atoms): 44 s on 4 vCPUs (Intel Xeon).", "HSE06 single point with band energies, 4 runs (8 atoms, bands at 3 k-points): from 17 s (15 k-points) to 19 s (5×5×5 k-mesh) on 16 vCPUs (AMD EPYC), summing to 73 s.", "icet and the learned potential PET-MAD, search for a special quasirandom structure, and its relaxation to start DFT from (120 atoms): 46 s on 4 vCPUs (Intel Xeon).", "r²SCAN+SOC single point with band energies, 2 runs (8 atoms, 15 k-points, bands at 3 k-points): 19 to 21 s each on 4 vCPUs (AMD EPYC).", "r²SCAN+SOC single point with band energies (120 atoms, 1 k-point, bands at 1 k-point): 2.3 min on 16 vCPUs (AMD EPYC).", "HSE06 single point with unfolded bands (120 atoms, 1 k-point, bands at 1 k-point): 27 min on 32 vCPUs (AMD EPYC).", "Together these used 17 vCPU-hours.", "Of these, the runs added for a random alloy's supercell (methods run: r²SCAN, a learned potential, HSE06, r²SCAN+SOC) used 17 vCPU-hours.", "A calculation may also rest on runs that weren't added for it.", "Its runs, timed or not, include those on its pure end members."]}}